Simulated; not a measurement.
{"formula": "ScIr2Si2", "space_group": "P4/nmm", "property": "orbital make-up of the electronic states", "method": {"name": "r²SCAN, with Löwdin's projections of the states", "program": "our DFT code", "known_error": "In our tests on 61 crystals, our DFT code and VASP agreed within 0.05 eV on a centre and 1 point on a share nine times in ten, but another choice of orbitals often changes a share by 10 to 60% of itself, and typically moves a centre by 0.1 eV, or by 0.3 for an early metal's d and 0.7 for a metal's p."}, "notes": ["Our DFT code projects the states on free atoms' orbitals, made orthogonal by Löwdin's method, and our own script averages over energy, so counts and shares are approximate.", "A shell's centre is the mean energy of the middle 80% of its filled states, over all its element's atoms, and its marks are the means around their 10% and 90% points. Its count includes its share of the bonds, so a formally empty shell has one too.", "Energies are from the Fermi level, and states are counted down to −12 eV, or −17 for Sc 3d and Si 3p. A shell may have gaps between its marks, so its centre is a mean and needn't be a level. Weight in a distant band can pull a mark far out, and the centre too.", "Densities of states are of both spins, and are converged to about 5%, except beside narrow peaks and in dips. Those at the Fermi level are averaged over about 0.1 eV, so beside a steep edge they take in its tail.", "The rest of the states lies in shells that aren't named, such as most elements' outer s, or in no orbital, as between the atoms. Most metals' empty p shells aren't projected on, so their neighbours' counts and shares take in part of that weight.", "The d shell of Sc is wide enough to take in part of the neighbours' states, so its weight in the filled states and at the Fermi level can be too high.", "These states are calculated without spin–orbit coupling, which would split Ir 5d."], "structure": {"origin_choice": 2, "cell": {"a": 4.019, "c": 9.784}, "sites": [["Sc", "2c", 0.25, 0.25, 0.2515], ["Ir", "2a", 0.75, 0.25, 0], ["Ir", "2c", 0.25, 0.25, 0.6323], ["Si", "2b", 0.75, 0.25, 0.5], ["Si", "2c", 0.25, 0.25, 0.8683]], "relaxed_in": "r²SCAN", "starting_structure": "a calculated one from the Alexandria database"}, "values": {"filled_shells": {"Sc 3d": {"electrons_per_atom": 1.8, "centre_eV": -2.21, "lower_mark_eV": -6.7, "upper_mark_eV": -0.2}, "Ir 5d": {"electrons_per_atom": 8.2, "centre_eV": -3.62, "lower_mark_eV": -6.3, "upper_mark_eV": -1.5}, "Si 3p": {"electrons_per_atom": 2.8, "centre_eV": -4.52, "lower_mark_eV": -7.6, "upper_mark_eV": -0.9}}, "states_at_the_fermi_level_per_eV_per_atom": 0.44, "mean_states_per_eV_per_atom_in_ranges_from_the_fermi_level": {"−1.5 to 0 eV": 0.49, "−0.3 to 0 eV": 0.54, "0 to 0.3 eV": 0.38, "0 to 1.5 eV": 0.38}, "shares_at_the_fermi_level_percent": {"Sc 3d": 35, "Ir 5d": 28, "Si 3p": 26, "the rest": 11}, "states_at_the_fermi_level_per_eV_per_atom_of_its_element": {"Sc 3d": 0.77, "Ir 5d": 0.31, "Si 3p": 0.28}}, "ground_state": {"method": "r²SCAN", "program": "our DFT code", "energy_above_hull_meV_per_atom": 26, "magnetic_order": "none"}, "notes_on_the_results": {"notes": ["Within 1.5 eV of the Fermi level the density of states, per eV and atom and averaged over about 0.1 eV, is highest (0.60) at −0.30 eV. Within 1.5 eV of the Fermi level it is lowest (0.32) at +1.05 eV.", "The remaining notes are on the crystal's structure and ground state.", "The crystal lies 26 meV per atom above another structure of this formula, one built by analogy with a form of YIr₂Si₂, in space group I4/mmm."]}, "run_times": {"this_property": ["Our DFT code, r²SCAN single point with density of states (10 atoms, 324 k-points, 1,792-point k-mesh for the density of states): 10 s on 16 vCPUs (AMD EPYC)."]}}